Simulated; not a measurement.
{"formula": "Ca3Au", "space_group": "Pnma", "property": "surface energy and work function", "of": {"face": "(1 0 0)", "termination": "2 Ca, with Au at 0.39 Å beneath it as cut"}, "method": {"name": "r²SCAN on a slab", "program": "dft", "known_error": "In our r²SCAN tests, work functions were 0.2 eV too low on average and up to 0.7 (37 faces of 16 crystals), and five elements' mean surface energies within 21% of measurement; compounds' are untested."}, "notes": ["The surface stress is rough: in our test on one face of a metal, it went from 0.8 to 1.9 N/m with the mesh and the thickness.", "The cut breaks 11.8 Ca–Ca (3.84 to 3.86 Å) and 8.8 Ca–Au (2.95 to 3.12 Å) bonds per nm², for the two new faces together.", "The slab is bare and stoichiometric. A learned potential (PET-OMat) chose its cut and starting positions, from which r²SCAN relaxed it. A reconstruction may have been missed, and no other thickness was tried.", "The values leave out spin–orbit coupling."], "caution": "Some of these results are doubtful; see the notes after them.", "values": {"surface_energy_J_per_m2": 0.63, "work_function_eV": 2.76, "tensile_surface_stress_averaged_over_directions_N_per_m": 0.6, "outer_atoms_move_out_from_slab_middle_A": {"Ca": {"least": -0.31, "greatest": -0.09}}}, "structure": {"cell": {"a": 7.765, "b": 9.936, "c": 6.831}, "sites": [["Ca", "4c", 0.0367, 0.25, 0.1449], ["Ca", "8d", 0.1732, 0.0654, 0.6655], ["Au", "4c", 0.3774, 0.25, 0.9523]], "relaxed_in": "r²SCAN", "starting_structure": "a measured one from the Crystallography Open Database", "slab": {"atoms": 64, "thickness_A": 15.5, "surface_cell": {"a": 9.94, "b": 13.66, "gamma": 90.0}}}, "ground_state": {"method": "r²SCAN", "program": "dft", "energy_above_hull_meV_per_atom": 1, "magnetic_order": "none"}, "notes_on_the_results": {"notes": ["Relaxing forms new Ca–Au bonds of 2.96 Å in place of severed ones, and doubles the face's cell.", "It moves Au atoms by up to 2.4 Å, so the values are of a face that has rearranged, and may no longer end as it was cut.", "Another cut of this face gives 0.67 J/m²."]}, "run_times": {"this_property": ["The learned potential PET-OMat, first guess at the structure, which DFT may not use (16 atoms): 11 s on 4 vCPUs (AMD EPYC).", "The learned potential PET-OMat, screening and relaxations of candidate slabs, 3 runs (at most 112 atoms): from 61 s (1 face) to 4.1 min (14 faces) on 16 vCPUs (AMD EPYC), summing to 6.8 min.", "r²SCAN relaxation in a fixed cell, 5 runs (cell with vacuum, 4 steps): from 56 s (32 atoms, 30 k-points) to 4.5 min (64 atoms, 12 k-points) on 16 vCPUs (AMD EPYC), summing to 9.8 min.", "r²SCAN single point, 9 runs: from 28 s (16 atoms, 432 k-points) to 4.5 min (64 atoms, 24 k-points, cell with vacuum) on 16 vCPUs (AMD EPYC), summing to 12 min.", "Together these used 7.7 vCPU-hours.", "These runs were for 5 cuts of its faces together."]}}